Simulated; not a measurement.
{"formula": "GeSb2Te4", "space_group": "R3m", "property": "self-trapping of a carrier as a small polaron", "of": {"carrier": "hole"}, "method": {"name": "r²SCAN+rVV10 supercell at one k-point, searched from several distortions in PBEsol, with the carrier's self-interaction avoided by taking its energy from an orbital of the distorted, neutral cell and its forces from a run with a twentieth of it", "program": "VASP 6.6.1, with our DFT code for the permittivities", "known_error": "In 34 cases in oxides and halides, of which only three were free holes, it agreed with measurement on whether a carrier traps itself."}, "notes": ["Only a few of the crystal's bonds and sites were distorted, so a trap elsewhere isn't ruled out.", "The values leave out spin–orbit coupling.", "The remaining notes are on the crystal's structure and ground state.", "Without spin–orbit coupling, a narrow gap in r²SCAN+rVV10 of a compound of Sb, Te, Hg or Tl can be too wide as well as too narrow.", "With spin–orbit coupling a gap in r²SCAN+rVV10 is usually too narrow, so it needn't be nearer the real one than the gap without."], "caution": "The crystal's structure or ground state is in some doubt; see the notes after the results.", "structure": {"cell": {"a": 4.243, "c": 41.948}, "sites": [["Ge", "3a", 0, 0, 0], ["Sb", "3a", 0, 0, 0.1452], ["Sb", "3a", 0, 0, 0.5739], ["Te", "3a", 0, 0, 0.2821], ["Te", "3a", 0, 0, 0.4379], ["Te", "3a", 0, 0, 0.7], ["Te", "3a", 0, 0, 0.8603]], "relaxed_in": "r²SCAN+rVV10", "starting_structure": "a calculated one from the Materials Project"}, "values": {"trapping_energy_eV": 0.0}, "ground_state": {"method": "r²SCAN+rVV10", "program": "our DFT code", "energy_above_hull_meV_per_atom": 15, "magnetic_order": "none"}, "notes_on_the_results": {"notes": ["The supercell has 49 atoms, and its images lie 11.2 Å apart. In that cell, at one mean-value k-point, away from Γ, VASP relaxed seven starting distortions with PBEsol, in which none bound the hole, and then the likeliest of them with r²SCAN+rVV10. In r²SCAN+rVV10, at that k-point, the undistorted cell's highest filled orbital is 65% on Te, 19% on Ge and 15% on Sb, counting only what lies within spheres about the atoms.", "No self-trapped hole was found. From the likeliest starting structure it spread too far to count as localised in both functionals, even when the forces that it exerts on the atoms were artificially increased. So the trapping energy is given as 0. A large polaron, wider than the cell, isn't ruled out.", "A starting distortion around a single atom was calculated for Te, Ge and Sb. A lower state may have been missed, since the starting structures covered three of the four sites of Te.", "The remaining notes are on the crystal's structure and ground state.", "Another structure of this formula, one from Alexandria in space group R-3m, lies 7 meV per atom below the crystal."]}, "run_times": {"this_property": ["Our DFT code, r²SCAN single point, 2 runs (7 atoms): 5 s (49 k-points) and 8 s (196 k-points) on 4 vCPUs (AMD EPYC 9R45).", "Our DFT code, r²SCAN single point with band energies, 3 runs (7 atoms, 121 k-points): from 6 s (bands at 3 k-points) to 14 s (bands at 88 k-points) on 4 vCPUs, summing to 30 s.", "Our DFT code, r²SCAN DFPT permittivity and Born charges with their ground state (7 atoms, 49 k-points): 4.8 min on 4 vCPUs (Intel Xeon 6975P-C).", "Our DFT code, r²SCAN DFPT Γ-point phonons with their ground state (7 atoms, 49 k-points): 14 min on 4 vCPUs (AMD EPYC 9R45)."]}}